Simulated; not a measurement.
{"formula": "CuMgZnF6", "space_group": "P4_2nm", "property": "magnetic ordering temperature, exchange couplings and magnons", "method": {"name": "r²SCAN+U (U = 3 eV on Cu) fit to collinear orders' energies, with a classical Monte Carlo", "program": "The DFT code and UppASD 6.0.2", "known_error": "Our tests had too few crystals with such spins to give its error."}, "notes": ["The couplings are from the energies of collinear orders, with the relaxed crystal held. 12 runs were made, in cells of up to 36 atoms. The k-meshes have 24 to 75 points.", "The Curie–Weiss temperature is much rougher than an ordering temperature, and can have the wrong sign where couplings compete.", "With the same couplings, quantum spins S would have mean-field and Curie–Weiss temperatures (S + 1)/S times as large as these classical ones.", "With a U the couplings and magnons may still be too strong. Classical spins order too low, which can hide that in the temperature.", "The remaining notes are on the crystal's structure and ground state.", "In our tests on five chlorides and bromides, the gap in r²SCAN with a U was up to 1.5 eV too narrow. We have tested no fluoride, whose gap may be several eV too narrow.", "r²SCAN+U can choose the wrong magnetic order, or give one to a crystal that really has none."], "caution": "Some of these results are doubtful; see the notes after them.", "structure": {"cell": {"a": 4.606, "c": 9.474}, "sites": [["Cu", "2a", 0, 0, 0], ["Mg", "2a", 0, 0, 0.3332], ["Zn", "2a", 0, 0, 0.6688], ["F", "4c", 0.1976, 0.1976, 0.1723], ["F", "4c", 0.2036, 0.2036, 0.4973], ["F", "4c", 0.2021, 0.2021, 0.8323]], "relaxed_in": "r²SCAN+U (U = 3 eV on Cu)", "starting_structure": "a calculated one from the Alexandria database"}, "values": {"neel_temperature_K": null}, "ground_state": {"method": "r²SCAN+U", "program": "dft", "energy_above_hull_meV_per_atom": 15, "magnetic_order": "antiferromagnetic"}, "notes_on_the_results": {"notes": ["Without a U, this fit gave KCuF₃ five times its measured temperature, so with spins on Cu none of the figures below is given as a value.", "They are fitted to E = −Σ J e·e over pairs of unit vectors, so a positive J favours parallel spins. There are 4 couplings, out to 6.5 Å, which take in those of longer bonds. The fit misses the energies by 0.00 meV per spin, where those energies span 1.2 meV per spin. The spins are Cu 1.0 μB, by the orders' net moments.", "The chief couplings in meV, each with the first atom's number of such neighbours and how their spins lie: Cu–Cu −0.01 (4 at 4.61 Å, half opposed), +0.01 (8 at 5.75 Å, half opposed), −0.56 (2 at 6.51 Å, opposed).", "All of one atom's couplings add up to: Cu +1.12 meV. In such a sum each counts as positive where it favours this order. In the model, parallel spins lie 1.1 meV per spin above this order, with the structure held.", "This order isn't quite stable in the model, but cooling it in UppASD finds nothing that is lower by a thousandth of its energy.", "In a classical Monte Carlo (UppASD) it orders at 0.42 K, against 4.3 K in mean field. In one direction its order has next to no stiffness, since its layers or chains are hardly coupled or since couplings cancel, and a lone layer or chain of such spins never quite orders. So the Monte Carlo's figure is only an estimate: the temperature at which the order spreads across the finite sample that was simulated, or across one of its layers. Whether and where the real crystal orders would depend on its anisotropy and on quantum fluctuations, which are left out. The Curie–Weiss temperature is −4.3 K.", "Magnons, by UppASD's linear spin-wave theory without anisotropy: their band is 2.3 meV wide, and long waves travel at 1.6 km/s in the fastest direction. The long waves' speed in the slowest direction couldn't be settled."]}, "run_times": {"this_property": ["r²SCAN+U single point, 4 runs (36 atoms, spin-polarised): from 22 s (32 k-points) to 31 s (24 k-points) on 16 vCPUs (AMD EPYC), summing to 1.8 min.", "r²SCAN+U single point, 8 runs (spin-polarised): from 26 s (18 atoms, 75 k-points) to 64 s (36 atoms, 36 k-points) on 4 vCPUs (AMD EPYC), summing to 6.5 min.", "UppASD, classical Heisenberg Monte Carlo temperature scan with the model's ground state and spin waves (4 spins and 28 couplings per cell, supercells of some thousands of spins): 62 s on 16 vCPUs (AMD EPYC).", "Together these used 71 vCPU-minutes."]}}